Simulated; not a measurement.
{"formula": "Pb2ZrTiO6", "space_group": "R3m", "property": "point defect", "of": {"defect": "H on O's site", "site": ["O", "9b", 0.1667, 0.8333, 0.2936]}, "method": {"name": "HSE06 supercell at one k-point, with the atoms relaxed from where r²SCAN left them after a search in PBEsol, and corrected for its size, with r²SCAN's changes of energy in a larger supercell of 130 atoms", "program": "VASP 6.6.1, with our DFT code for the band gap and the permittivities, and pydefect 0.10.1 for the correction", "known_error": "This sort of defect wasn't checked systematically, but donors' levels deeper than 0.1 eV were 0.3 eV from measured ones on average, and anion vacancies' 0.5 eV; those tests had no larger supercell and no relaxation in the hybrid. This method failed a later check on impurities of many sorts, though it would have passed without the cases in Ge. It missed 11 of 52 measured levels, and we allowed at most a fifth. With each missed one put at a band edge, it was off by 17% of the gap on average, and a guess of mid-gap by 24%. That leaves out 54 more, which it hadn't settled or hadn't been run for. Of the 33 in hosts other than Ge it missed 2, and was off by 9%, against that guess's 24%."}, "notes": ["Only the nearest neighbours are listed, so longer bonds may be left out. An element's sites are numbered in the order in which the structure lists them.", "In such a compound of Pb and Ti, HSE06's gap may be too wide as well as too narrow, and the levels' depths err with it.", "The remaining notes are on the crystal's structure and ground state.", "In a wide-gap oxide of Ti, V, Nb, Ta, Mo or W, the gap in r²SCAN is typically 0 to 15% below the measured edge of absorption, by our tests."], "caution": "Some of these results are doubtful; see the notes after them.", "structure": {"cell": {"a": 5.735, "c": 14.245}, "sites": [["Pb", "3a", 0, 0, 0], ["Pb", "3a", 0, 0, 0.4975], ["Zr", "3a", 0, 0, 0.7296], ["Ti", "3a", 0, 0, 0.2297], ["O", "9b", 0.1667, 0.8333, 0.2936], ["O", "9b", 0.1768, 0.8232, 0.7987]], "relaxed_in": "r²SCAN", "starting_structure": "a calculated one from the Materials Project"}, "values": {"host_band_gap_eV": 3.9, "stable_charges": [1, 0], "transition_levels": [{"charges": "+1/0", "above_valence_band_eV": 3.06, "below_conduction_band_eV": 0.85}], "capture_of_a_carrier": {"charge_before": 0, "captures": "hole", "zero_phonon_line_eV": 3.06, "relaxation_energy_eV": 1.01, "mean_phonon_energy_meV": 79, "huang_rhys_factor": null, "classical_barrier_to_nonradiative_capture_eV": 1.04, "emission_peak_if_radiative_eV": 2.05, "emission_width_at_300_K_eV": 0.7}}, "ground_state": {"method": "r²SCAN", "program": "our DFT code", "energy_above_hull_meV_per_atom": 31, "magnetic_order": "none"}, "notes_on_the_results": {"notes": ["Charges from +1 to −1 were calculated, in a supercell of 60 atoms whose images lie 10.0 Å apart. There, at one mean-value k-point, away from Γ, VASP relaxed 23 defect structures with PBEsol, and then, with r²SCAN, the best at each charge that the defect held. A relaxation stops, often at its first step in the second functional, once it is predicted to gain under 4 meV more in the first or 8 meV in the second, and that gain is counted. One that runs out of steps may have up to 50 meV left. The size correction (after Kumagai and Oba) uses a static permittivity of 30 to 171 by axis. Each of two sites of O had its own search through the charges. The numbers here are for the site O1, on which the defect costs least in r²SCAN, to within 0.05 eV, at a charge of 0.", "VASP then relaxed the perfect cell and three of the defect's structures in HSE06, on the same lattice. The perfect cell's atoms moved by up to 0.03 Å, which gained 0.04 eV, and the defect's structures were given the same moves beforehand. The valence-band top is the perfect cell's highest level, moved by r²SCAN's step from its k-point to the true top. The gap of 3.90 eV is HSE06's by our DFT code on r²SCAN's structure, plus the 0.02 eV by which relaxing widened it at the cell's k-point. These values leave out spin–orbit coupling, which narrows the ground state's gap by 0.04 eV.", "With r²SCAN, VASP also relaxed the states that are stable or nearly so in a larger supercell, of 130 atoms whose images lie 12.8 Å apart, and corrected them likewise. That changed their energies by +0.04 eV at +1, 0.00 eV at 0 and +0.09 eV at −1. HSE06 wasn't run in that cell, and its energies at those charges are given the same changes.", "As the Fermi level rises through the gap, the defect's charge goes from +1 to 0. (+1/0) lies 3.06 eV above the valence-band top and 0.85 eV below the conduction-band bottom. No negative state was found to be stable in the gap (though the crossing (0/−1) lies only 0.04 eV inside the conduction band).", "Counting from the valence-band top, the study from r²SCAN's energies, in HSE06's gap of 3.88 eV on r²SCAN's structure, has (+1/0) at 3.23 eV; (0/−1) unsettled at 3.68 eV. That study's energy at a charge of 0 isn't plain r²SCAN's, whose self-interaction tends to spread a carrier. The trapped electron's energy is taken from its orbital, as calculated in the same structure without that carrier.", "At a charge of +1, it has 1 Ti at 2.15 Å, 1 Zr at 2.31 Å and 1 Pb at 2.35 Å, where O had 1 Ti at 1.88 Å, 1 Zr at 2.22 Å and 1 Pb at 2.46 Å. At a charge of 0, with one unpaired electron and 90% of the atoms' spin on one Ti, it has 1 Ti at 2.01 Å, 1 Zr at 2.28 Å and 1 Pb at 2.38 Å, where O had 1 Ti at 1.88 Å, 1 Zr at 2.22 Å and 1 Pb at 2.46 Å.", "At a charge of −1 it can rearrange, but the best such structure that was found misses being stable by 0.04 eV where it comes nearest: it has 1 Ti at 1.95 Å, 1 Pb at 2.21 Å and 1 Zr at 2.42 Å, where O had 1 Ti at 1.88 Å and 1 Zr at 2.22 Å, and lies 0.7 Å off the site.", "The defect's own relaxation in HSE06 gained 0.04 eV at +1, 0.05 eV at 0 and 0.09 eV at −1. With self-interaction taken out, the study in r²SCAN traps an electron 0.65 eV from the conduction-band bottom, at a charge of 0. Methods can differ by half an eV or more on such a carrier, even on one structure.", "At a charge of 0 the defect can capture a hole from the valence-band top, which frees 3.06 eV. The atoms then move, by 4.2 amu^½ Å in mass-weighted distance, and give 1.01 eV to phonons, so the emission peaks at 2.05 eV. Of that relaxation, 0.32 eV is the correction for the cell's size, mostly for the ions' polarisation beyond it. The motion and its forces are only those within the cell. By the forces that set off that motion, the phonons' mean energy is 79 meV, and so the Huang–Rhys factor is 13. That makes the band 0.67 eV wide at half its height in the cold, and 0.70 eV at 300 K. The two states' parabolas cross 1.0 eV up, which is the classical barrier to capture without light. Any error in HSE06's gap passes into these energies. Stiff modes rule the phonons' mean energy, and far softer ones the atoms' motion, so that Huang–Rhys factor can't be trusted. In our one test, HSE06 put the emission of C in GaN 0.6 eV too low.", "The levels on the other site are only for information, and are from r²SCAN's energies in the first supercell, counted from HSE06's valence-band top. On O2 it costs 0.08 eV less in mid-gap, and has (+1/0) at 3.41 eV; (0/−1) at 3.60 eV.", "The functionals r²SCAN, HSE06 and DD-RSH-CAM agree that this defect can turn positive (a donor level), but not on whether it can also turn negative (an acceptor level): in r²SCAN it is stable at a charge of +1, 0 and −1; in HSE06 and DD-RSH-CAM at +1 and 0. A level counts here however deep it is, and needn't dope the crystal. The one level that can be compared is (+1/0): r²SCAN, HSE06 and DD-RSH-CAM put it 83%, 78% and 65% of the way up their gaps, and differ by 18% of the gap. Levels that aren't settled in r²SCAN are left out of this comparison, and the functionals may differ more on those. These results aren't independent: each hybrid starts from r²SCAN's structures and spins and tries no other charge, and r²SCAN takes HSE06's band edges.", "The remaining notes are on the crystal's structure and ground state.", "Another structure of this formula, one from the Materials Project in space group P4mm, lies 10 meV per atom below the crystal."]}, "run_times": {"this_property": ["Our DFT code, r²SCAN single point (10 atoms, 4×4×4 k-mesh): 6 s on 4 vCPUs (AMD EPYC).", "Our DFT code, HSE06 single point with band energies (10 atoms, 50 k-points, bands at 3 k-points): 34 s on 16 vCPUs (AMD EPYC).", "Our DFT code, r²SCAN single point with band energies (10 atoms, 5×5×5 k-mesh, bands at 4 k-points): 7 s on 4 vCPUs (AMD EPYC).", "Our DFT code, r²SCAN DFPT Γ-point phonons, permittivity and Born charges with their ground state (10 atoms, 4×4×4 k-mesh, further k-points of its own for the field's response): 17 s on 16 vCPUs (AMD EPYC).", "Our DFT code, r²SCAN DFPT Γ-point phonons with their ground state (10 atoms, 320 k-points): 36 s on 16 vCPUs (AMD EPYC).", "pydefect, finite-size charge corrections, 34 runs: 2 to 3 s each on 4 vCPUs, summing to 75 s.", "Its runs, timed or not, include those on the perfect crystal, and the semilocal search for the defect's structures."]}}